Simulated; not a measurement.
{"formula": "V3CoIr6", "space_group": "P2_1/m", "property": "electric field gradients and quadrupole couplings", "method": {"name": "r²SCAN", "program": "dft", "known_error": "These runs use the DFT code's usual PAW data, as the ground state did."}, "notes": ["The gradients are for atoms at rest. Vzz is the tensor's principal value of largest size. A coupling is the size of eQVzz/h, for the isotope's tabulated quadrupole moment Q (Stone, IAEA, INDC(NDS)-0833, 2021). A site's number counts its element's sites in the structure's order.", "Spin–orbit coupling is left out, which can move the gradients at and beside Ir. In our tests it moved some heavy elements' by next to nothing, and Bi's in Bi₂Se₃ by over half.", "The gradients are those of the magnetic state, whose order, uneven filling of the orbitals or slight distortion can give a site a gradient or an asymmetry that the structure's symmetry forbids. Where it makes a site's atoms differ, the largest is given. An NQR line leaves out the hyperfine field of that order, which would split it.", "The remaining notes are on the crystal's structure and ground state.", "r²SCAN puts the magnetic metals Cr, Fe and Co too low in energy beside many of their compounds, so one that has been made can seem unstable, most of all where that element is among its competing phases.", "r²SCAN can give a metal moments that are too large, or that the real one lacks, and can choose the wrong order."], "caution": "Some of these results are doubtful; see the notes after them.", "structure": {"cell": {"a": 7.173, "b": 4.284, "c": 9.37, "beta": 110.02}, "sites": [["V", "2e", 0.0898, 0.25, 0.2335], ["V", "2e", 0.298, 0.25, 0.0276], ["V", "2e", 0.6877, 0.25, 0.6273], ["Co", "2e", 0.9053, 0.25, 0.4351], ["Ir", "2e", 0.088, 0.25, 0.7235], ["Ir", "2e", 0.2863, 0.25, 0.5273], ["Ir", "2e", 0.4986, 0.25, 0.3303], ["Ir", "2e", 0.4989, 0.25, 0.8341], ["Ir", "2e", 0.7026, 0.25, 0.1348], ["Ir", "2e", 0.8921, 0.25, 0.9288]], "relaxed_in": "r²SCAN", "starting_structure": "a calculated one from the Alexandria database"}, "values": {"sites": {"V1": {"Vzz_1e21_V_per_m2": -1.32, "asymmetry": 0.61, "isotope": "51V", "quadrupole_coupling_size_MHz": 1.66, "highest_NQR_line_MHz": 0.342}, "V2": {"Vzz_1e21_V_per_m2": -1.69, "asymmetry": 0.66, "isotope": "51V", "quadrupole_coupling_size_MHz": 2.12, "highest_NQR_line_MHz": 0.434}, "V3": {"Vzz_1e21_V_per_m2": -1.31, "asymmetry": 0.94, "isotope": "51V", "quadrupole_coupling_size_MHz": 1.65, "highest_NQR_line_MHz": 0.32}, "Co": {"Vzz_1e21_V_per_m2": -0.95, "asymmetry": 0.94, "isotope": "59Co", "quadrupole_coupling_size_MHz": 9.65, "highest_NQR_line_MHz": 1.87}, "Ir1": {"Vzz_1e21_V_per_m2": -4.29, "asymmetry": 0.55, "Vzz_axis": "towards a neighbouring Ir", "isotope": "191Ir", "quadrupole_coupling_size_MHz": 84.7, "highest_NQR_line_MHz": 44.4}, "Ir2": {"Vzz_1e21_V_per_m2": -6.42, "asymmetry": 0.41, "Vzz_axis": "at 76° to its shortest bond (to Co)", "isotope": "191Ir", "quadrupole_coupling_size_MHz": 127, "highest_NQR_line_MHz": 65.1}, "Ir3": {"Vzz_1e21_V_per_m2": 6.14, "asymmetry": 0.72, "Vzz_axis": "at 78° to its shortest bond (to V)", "isotope": "191Ir", "quadrupole_coupling_size_MHz": 121, "highest_NQR_line_MHz": 65.6}, "Ir4": {"Vzz_1e21_V_per_m2": -9.84, "asymmetry": 0.41, "Vzz_axis": "along b", "isotope": "191Ir", "quadrupole_coupling_size_MHz": 194, "highest_NQR_line_MHz": 99.8}, "Ir5": {"Vzz_1e21_V_per_m2": 7.92, "asymmetry": 0.89, "Vzz_axis": "at 19° to its shortest bond (to V)", "isotope": "191Ir", "quadrupole_coupling_size_MHz": 156, "highest_NQR_line_MHz": 87.9}, "Ir6": {"Vzz_1e21_V_per_m2": -7.32, "asymmetry": 0.85, "Vzz_axis": "along b", "isotope": "191Ir", "quadrupole_coupling_size_MHz": 144, "highest_NQR_line_MHz": 80.5}}}, "ground_state": {"method": "r²SCAN", "program": "dft", "energy_above_hull_meV_per_atom": 58, "magnetic_order": "ferrimagnetic"}, "notes_on_the_results": {"notes": ["By Löwdin's projections in the DFT code, Ir4's d orbitals hold 7.88 electrons, and dxy + dx²−y² − (dxz + dyz)/2 − dz² is +0.01, with z along the axis of Vzz; Ir5's d orbitals hold 7.90 electrons, and dxy + dx²−y² − (dxz + dyz)/2 − dz² is 0.00, with z along the axis of Vzz; Ir6's d orbitals hold 7.92 electrons, and dxy + dx²−y² − (dxz + dyz)/2 − dz² is −0.03, with z along the axis of Vzz. These counts move charge from anions to cations, so they compare only between sites with like neighbours, and to about 0.03 electron. A positive imbalance makes Vzz more positive, but uneven p orbitals, which aren't counted, often outweigh it.", "The gradient at Ir1, Ir2, Ir3, Ir4, Ir5 and Ir6 is less sure than the known error says.", "At V1, V2, V3 and Co, a coarser mesh of k-points may change the gradient by up to a quarter, or by 0.04 × 10²¹ V/m² where it is small.", "Where the asymmetry is near 1, Vzz's sign and axis say little."]}, "run_times": {"this_property": ["r²SCAN single point with electric field gradients (20 atoms, 700 k-points, spin-polarised): 6.4 min on 16 vCPUs (Intel Xeon).", "r²SCAN single point with electric field gradients on a coarser k-mesh as a check (20 atoms, 320 k-points, spin-polarised): 3.7 min on 16 vCPUs (Intel Xeon).", "r²SCAN single point (20 atoms, 320 k-points, spin-polarised): 6.2 min on 16 vCPUs (Intel Xeon).", "Together these used 4.4 vCPU-hours."]}}